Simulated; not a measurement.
{"formula": "CaFeCoGe2", "space_group": "I-4m2", "property": "magnetic ground state among collinear orders", "method": {"name": "r²SCAN", "program": "dft", "known_error": "On metals of V to Ni other than oxides and halides in our tests, it told rightly whether a magnet has a net moment or is an antiferromagnet in 82 of 96, made strong magnets' net moments 14% too large on average, and gave moments to 13 of 22 that have no magnetic order. Its competing phases and elements may have used any of our builds. Put on one zero, their energies agreed within 0.13 meV per atom in nine of ten, but about one magnetic run in fifty ended in another state."}, "notes": ["The moments are spins alone, and a site's is that within a sphere whose radius is about 0.4 of its atom's shortest bond.", "r²SCAN puts the magnetic metals Cr, Fe and Co too low in energy beside many of their compounds, so one that has been made can seem unstable, most of all where that element is among its competing phases.", "Plain r²SCAN's moments in the antiferromagnetic metals that we tested were about right where the measured ones are large, but 1 to 2 μB too high where those are about 2 μB or less. Plain r²SCAN also gives moments, small or large, to many metals that have no magnetic order."], "caution": "Some of these results are doubtful; see the notes after them.", "values": {"magnetic_order": "antiferromagnetic", "kind_of_order_is_decided_in_this_method": true, "net_moment_μB_per_formula_unit": 0.0, "site_moments_μB": {"Fe": [2.52, -2.52], "Co": [1.23, -1.23], "Ge": [0.03, -0.03]}, "list_of_orders": [{"order": "spins opposed in half of the Co–Fe pairs at 2.87 Å, all of the Fe–Fe pairs at 4.05 Å and none of the Co–Fe pairs at 5.11 Å", "energy_meV_per_magnetic_atom": -10.5}, {"order": "the ground state's order (spins opposed in all of the Co–Fe pairs at 2.87 Å, none of the Fe–Fe pairs at 4.05 Å and none of the Co–Fe pairs at 5.11 Å)", "energy_meV_per_magnetic_atom": -2.4}, {"order": "spins opposed in half of the Co–Fe pairs at 2.87 Å, all of the Fe–Fe pairs at 4.05 Å and half of the Co–Fe pairs at 5.11 Å", "energy_meV_per_magnetic_atom": -1.1}, {"order": "Co opposed to Fe (spins opposed in all of the Co–Fe pairs at 2.87 Å, none of the Fe–Fe pairs at 4.05 Å and all of the Co–Fe pairs at 5.11 Å)", "energy_meV_per_magnetic_atom": 0}]}, "structure": {"cell": {"a": 3.997, "c": 10.498}, "sites": [["Ca", "2a", 0, 0, 0], ["Fe", "2c", 0, 0.5, 0.25], ["Co", "2d", 0, 0.5, 0.75], ["Ge", "4e", 0, 0, 0.3735]], "relaxed_in": "r²SCAN", "starting_structure": "a calculated one from the Alexandria database"}, "ground_state": {"method": "r²SCAN", "program": "dft", "energy_above_hull_meV_per_atom": 100}, "notes_on_the_results": {"notes": ["By their coarse meshes of k-points, the list's energies can be several meV off.", "Spins are opposed in all of the Co–Fe pairs at 2.83 Å and in none of the Co–Co pairs at 4.00 Å. The spins form alternating (100) layers, 2.0 Å apart.", "This is the lowest state found from 15 collinear starts. The list's distances and energies, per Fe or Co atom, are from rougher runs with fewer k-points, on the structure relaxed from parallel spins. With the two compared states relaxed and with the full k-points, this state lies 26 meV per Fe or Co atom below the state that parallel spins led to. The order that is lowest in the list ends 4.2 meV per Fe or Co atom above this one. Some spins of a parallel start turned over by themselves, so there is no relaxed parallel state to compare with. The list leaves out further states, from +7.9 up.", "This order ends lower than in the list, after a relaxation that strains the crystal by up to 2.7% and shifts atoms by up to 0.05 Å."]}}